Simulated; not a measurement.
{"series": "Rh(CH3)(CO)2*, on the clean faces of conductors", "what_changes": "the face", "about": "These values are gathered from the members' own records, and the series may have further members that aren't given here. A pair of members is compared in the methods that have both. The methods disagree on it if two put it in opposite orders, each by more than any stated margin, and it's otherwise too close to tell if one is within that margin. Signs are counted likewise. A percentage is null where the mean size is within the margin. Agreement between methods doesn't show that they're right.", "quantities": [{"quantity": "the energy of Rh(solid) + 3 CH4(g) + 2 H2O(g) → Rh(CH3)(CO)2* + 6.5 H2(g), in eV", "methods_and_checks": ["Plane-wave PAW DFT. rev-vdW-DF2 made the structures and vibrations, from starts that learned potentials proposed, and r²SCAN+rVV10, optB88-vdW and RPBE are single points on those structures. optB88-vdW is close kin to rev-vdW-DF2, so their agreement shows little, and RPBE has no dispersion, so it binds large fragments too weakly. A star marks what is adsorbed. Each fragment is alone in its cell on a clean face, where a film that grows is crowded and rough. Energies are electronic, with no zero-point energy unless they say so. Against 9 binding energies of H, O and small molecules on Ru, Rh and Ir, derived from measurements, the mean absolute error was 0.33 eV (29% of the mean size) in rev-vdW-DF2, 0.49 (43%) in r²SCAN+rVV10, 0.33 (29%) in optB88-vdW and 0.29 (25%) in RPBE. In rev-vdW-DF2, all of them were too strong. RPBE's error is mostly that of NH₃ and two alkanes, which it binds too weakly or not at all. In rev-vdW-DF2, 7 differences between them of over 0.2 eV (0.61 on average) were 25% off, and 100% had the right sign. So rev-vdW-DF2 missed our pass mark (0.2 eV and 25%, with differences under 50% off and 85% right in sign). Trends between faces are barely tested. No measured case had a halogen, a precursor or a large ligand, or was on Mo or a compound. In all 26 whole reactions that were checked against tabulated enthalpies (of metal halides, carbonyls and RuO₄), all four methods put the way from the gaseous precursor to the film too far uphill, by a mean 1.6 to 1.9 eV a molecule (47% to 57% of the mean size). Their spread doesn't show this error, and how it's shared among the steps is unknown."], "members": [{"member": "Rh(100)", "rev-vdW-DF2": 2.51, "r²SCAN+rVV10": 2.66, "optB88-vdW": 2.36, "RPBE": 3.79}, {"member": "Rh(111)", "note": "It has a ligand that touches its Rh only by another atom than the usual C, which is 2.64 Å away.", "rev-vdW-DF2": 2.99, "r²SCAN+rVV10": 3.14, "optB88-vdW": 2.84, "RPBE": 4.22}, {"member": "Rh(211)", "rev-vdW-DF2": 2.04, "r²SCAN+rVV10": 2.18, "optB88-vdW": 1.93, "RPBE": 3.38}, {"member": "RhAl(110)", "rev-vdW-DF2": 3.15, "r²SCAN+rVV10": 3.56, "optB88-vdW": 2.97, "RPBE": 4.15}], "agreement": {"margin": 0.05, "all methods but RPBE": {"on_each_member's_sign": {"agree": 4, "disagree": 0}, "on_each_pair's_order": {"agree": 6, "disagree": 0}}, "all methods": {"on_each_member's_sign": {"agree": 4, "disagree": 0}, "on_each_pair's_order": {"agree": 5, "disagree": 1}}, "r²SCAN+rVV10 against rev-vdW-DF2": {"on_each_member's_sign": {"agree": 4, "disagree": 0}, "on_each_pair's_order": {"agree": 6, "disagree": 0}, "mean_difference": 0.213, "mean_absolute_difference_as_percent_of_the_mean_size": 8.0, "mean_absolute_difference_in_changes_between_members_as_percent_of_their_mean_size": 21.3}, "optB88-vdW against rev-vdW-DF2": {"on_each_member's_sign": {"agree": 4, "disagree": 0}, "on_each_pair's_order": {"agree": 6, "disagree": 0}, "mean_difference": -0.148, "mean_absolute_difference_as_percent_of_the_mean_size": 5.5, "mean_absolute_difference_in_changes_between_members_as_percent_of_their_mean_size": 5.5}, "RPBE against rev-vdW-DF2": {"on_each_member's_sign": {"agree": 4, "disagree": 0}, "on_each_pair's_order": {"agree": 5, "disagree": 1}, "mean_difference": 1.21, "mean_absolute_difference_as_percent_of_the_mean_size": 45.4, "mean_absolute_difference_in_changes_between_members_as_percent_of_their_mean_size": 28.1}}}]}